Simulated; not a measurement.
{"formula": "MgMnCu4", "space_group": "F-43m", "property": "magnetic moments under pressure", "method": {"name": "r²SCAN, from cells of slightly less and more volume with the shape and atoms relaxed, at 0 K", "program": "dft", "known_error": "In our tests of r²SCAN on three strongly magnetic metals, the net moment's fall with pressure was within 12% of the measured one in two of them, but three times too small in YFe₂, and in 29 crystals whose d ln m/d ln V was 1 or more, another meta-GGA found no magnetic order in half, and typically differed by a factor of two in the rest."}, "notes": ["The remaining notes are on the crystal's structure and ground state.", "r²SCAN can give a metal moments that are too large, or that the real one lacks, and can choose the wrong order."], "values": {"log_moment_slope_with_log_volume": 0.24, "hydrostatic_bulk_modulus_GPa": 114}, "structure": {"cell": {"a": 6.869}, "sites": [["Mg", "4a", 0, 0, 0], ["Mn", "4c", 0.25, 0.25, 0.25], ["Cu", "16e", 0.6249, 0.6249, 0.6249]], "relaxed_in": "r²SCAN", "starting_structure": "a calculated one from the Alexandria database"}, "ground_state": {"method": "r²SCAN", "program": "dft", "energy_above_hull_meV_per_atom": 26, "magnetic_order": "ferromagnetic"}, "notes_on_the_results": {"notes": ["With 2% less and more volume (steps of 0.02 in ln V), and the shape and atoms relaxed, in the same magnetic order, the pressure changes by +2.39 and −2.17 GPa, which is a bulk modulus of 114 GPa.", "The integral of the spin density's size, which is 0.82 μB per atom, changes by −0.48% when squeezed and by +0.46% when stretched, so d ln m/d ln V is 0.24. The net moment changes by −0.036 and +0.038 μB per formula unit."]}, "run_times": {"this_property": ["r²SCAN relaxation in a fixed cell, 3 runs (6 atoms, 10×10×10 k-mesh, spin-polarised, 1 step): 8 to 15 s each on 16 vCPUs (Intel Xeon), summing to 33 s."]}}